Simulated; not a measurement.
{"material": "amorphous Ti₅₃Hf₃₈Nb₉ oxide", "family": "optical oxide films and glasses", "design": {"base": "Ti", "second": "Nb", "second_percent": 9, "third": "Hf", "third_percent": 38, "fourth": null, "fourth_percent": 0}, "nominal_atomic_percent": {"Hf": 12.48, "Nb": 2.96, "O": 67.16, "Ti": 17.41}, "method": "One cell of this glass, which learned potentials quenched from the melt and DFT then relaxed. One cell's values scatter about the glass's. Springs kept the hot anions from pairing. So fast a quench leaves more disorder than a real glass has, and the composition may really crystallise or unmix. VASP then calculated the cells in r²SCAN+rVV10 at one k-point, without spin. A cell counts as relaxed if no force is over 0.15 eV/Å. A learned potential proposes how the ions follow a strain or a field, and directions in which it slides are pinned. That can leave one cell's modulus a fifth too high. The moduli are Voigt's averages, an upper bound. Neighbours are counted within 1.32 times the cation's usual distance to its three nearest anions, and their means are over the cations. The mean bond length averages each kind of bond's median. The formation energy is from the elements' crystals and molecules, whose runs had their own cutoff and k-meshes, with no correction. The electrons' responses are plain r²SCAN's. The spectrum is of independent electrons on a finer mesh, with the empty bands raised by HSE06's shift. Tauc's line is fitted where α is 30,000 to 200,000 per cm, and no gap is given where it ends well below the cells' lowest transitions. The index is at 633 nm, from ε∞ in a finite field, with that spectrum's dispersion.", "check_against_measurements": {"summary": "Against measurements on dense films and bulk glasses of oxides and oxynitrides, this method's mean error, and its root-mean-square error in a change, were: density 1% low and 5% (45 cases); Young's modulus 18% low and 21% (29 cases); index 1% high and 3% (34 cases); dielectric constant κ 3% low and 37% (76 cases); Tauc gap 13% low and 23% (31 cases, and 1 with no value). Over amorphous materials of all sorts, they were 1% high and 2% for 50 bond lengths, and 1% high and 13% for 53 coordination numbers. No formation energy or thermal conductivity was compared.", "properties": {"density": {"bar": "met", "least_change_taken_as_resolved": "12%"}, "Young's modulus": {"bar": "missed, with an error in a change of 21% (23% among films), against a bar of 11% and 64% for predicting no change", "least_change_taken_as_resolved": "26%"}, "refractive index": {"bar": "missed, with an error in a change of 4.1% among films, against a bar of 3.5% and 19% for predicting no change", "least_change_taken_as_resolved": "7%"}, "dielectric constant κ": {"bar": "missed, with an error in a change of 37% (45% among films), against a bar of 15% and 90% for predicting no change", "least_change_taken_as_resolved": "57%"}, "Tauc gap": {"bar": "missed, with an error in a change of 23%, against a bar of 9% and 39% for predicting no change", "least_change_taken_as_resolved": "26%"}, "mean bond length": {"bar": "missed, with an error in a change of 2.7% among films, against a bar of 2% and 22% for predicting no change", "least_change_taken_as_resolved": "4%"}, "mean coordination number": {"bar": "missed, with an error in a change of 13% (15% among films), against a bar of 10% and 69% for predicting no change", "least_change_taken_as_resolved": "17%"}}}, "atoms_in_the_cell": {"Hf": 13, "Nb": 2, "O": 67, "Ti": 18}, "density_g_per_cm3": 6.269, "youngs_modulus_gpa": 153.111, "mean_coordination": 5.848, "mean_bond_length_angstrom": 2.011, "formation_energy_ev_per_atom": -3.443, "bulk_modulus_gpa": 128.238, "shear_modulus_gpa": 58.843, "failures": [], "structure_from_the_learned_potential": {"cubic_cell_side_angstrom": 10.556, "positions_angstrom": {"Hf": [[0.333, 3.527, 4.417], [7.083, 7.471, 8.135], [4.248, 1.301, 9.07], [10.323, 10.327, 5.503], [2.236, 8.848, 9.274], [9.56, 8.885, 10.294], [9.839, 1.614, 1.91], [10.066, 1.134, 9.007], [4.574, 1.729, 5.414], [7.776, 1.374, 4.527], [3.722, 3.94, 2.378], [7.088, 1.707, 0.092], [1.593, 9.312, 2.499]], "Nb": [[4.73, 0.746, 2.368], [8.759, 3.777, 7.477]], "O": [[10.245, 8.9, 1.818], [8.254, 2.137, 8.654], [10.291, 3.553, 2.426], [1.634, 2.524, 5.547], [6.403, 1.43, 6.256], [2.05, 7.831, 3.899], [8.7, 7.153, 9.366], [3.813, 6.07, 2.861], [9.625, 5.614, 7.177], [1.152, 0.701, 1.915], [3.312, 7.019, 9.49], [8.713, 9.868, 4.086], [7.872, 1.67, 2.325], [4.698, 3.72, 5.442], [6.746, 8.035, 3.465], [1.4, 10.088, 4.417], [7.223, 5.608, 1.903], [3.602, 9.934, 2.713], [5.522, 2.958, 9.617], [2.603, 8.338, 7.185], [0.488, 7.693, 9.497], [5.992, 6.122, 4.787], [9.356, 3.52, 5.751], [3.693, 1.154, 0.599], [9.272, 7.077, 3.836], [3.711, 2.049, 7.287], [8.826, 9.929, 8.592], [2.501, 8.506, 0.807], [3.469, 0.097, 5.762], [7.451, 3.277, 4.157], [5.647, 2.539, 1.594], [9.729, 5.815, 0.853], [0.117, 2.794, 7.886], [6.662, 9.264, 6.874], [7.86, 3.562, 0.605], [5.883, 0.665, 3.926], [8.867, 0.547, 0.263], [5.448, 6.931, 7.067], [9.956, 1.543, 4.057], [6.989, 4.387, 7.103], [6.24, 0.649, 9.027], [0.066, 2.314, 0.114], [8.742, 0.774, 6.312], [7.946, 8.382, 1.07], [0.706, 10.18, 9.913], [0.52, 5.576, 4.89], [4.539, 8.459, 4.986], [6.527, 5.836, 9.55], [9.058, 4.618, 9.231], [1.001, 4.81, 9.807], [7.947, 7.265, 6.229], [3.798, 2.107, 3.409], [6.204, 8.61, 9.514], [2.2, 3.316, 1.147], [1.756, 6.011, 1.557], [2.18, 1.829, 9.181], [10.433, 8.403, 6.055], [5.525, 4.454, 3.085], [1.462, 5.966, 7.689], [0.781, 0.394, 7.241], [4.229, 4.885, 7.939], [6.076, 0.004, 1.082], [3.31, 6.028, 5.701], [2.177, 4.232, 3.626], [5.08, 7.486, 1.365], [3.749, 10.001, 9.011], [4.16, 4.986, 0.523]], "Ti": [[7.033, 3.617, 2.436], [1.706, 2.009, 7.242], [9.695, 6.839, 5.656], [2.863, 9.056, 5.439], [6.192, 7.952, 5.359], [8.141, 5.4, 0.136], [6.209, 8.753, 0.672], [2.282, 6.03, 4.234], [8.632, 8.434, 2.953], [0.665, 4.669, 0.982], [3.297, 6.778, 0.855], [1.893, 1.695, 0.446], [10.498, 5.988, 8.878], [7.324, 0.266, 7.544], [5.433, 5.053, 6.278], [5.093, 4.693, 9.529], [3.093, 6.47, 7.537], [5.781, 6.34, 2.898]]}}, "structure_relaxed_by_dft": {"cubic_cell_side_angstrom": 10.555, "positions_angstrom": {"Hf": [[0.338, 3.525, 4.411], [7.085, 7.448, 8.136], [4.246, 1.302, 9.076], [10.324, 10.341, 5.504], [2.229, 8.854, 9.274], [9.549, 8.896, 10.292], [9.834, 1.609, 1.911], [10.074, 1.126, 9.004], [4.552, 1.73, 5.402], [7.769, 1.369, 4.524], [3.72, 3.945, 2.374], [7.096, 1.706, 0.083], [1.594, 9.322, 2.496]], "Nb": [[4.733, 0.755, 2.354], [8.778, 3.77, 7.487]], "O": [[10.238, 8.916, 1.823], [8.252, 2.126, 8.654], [10.294, 3.548, 2.428], [1.629, 2.497, 5.535], [6.386, 1.408, 6.252], [2.066, 7.841, 3.887], [8.697, 7.148, 9.378], [3.82, 6.071, 2.862], [9.616, 5.621, 7.184], [1.149, 0.703, 1.912], [3.301, 7.011, 9.491], [8.7, 9.878, 4.089], [7.865, 1.663, 2.334], [4.7, 3.711, 5.448], [6.75, 8.031, 3.459], [1.385, 10.079, 4.408], [7.209, 5.609, 1.881], [3.605, 9.936, 2.695], [5.529, 2.952, 9.613], [2.605, 8.334, 7.196], [0.485, 7.698, 9.499], [5.99, 6.127, 4.787], [9.372, 3.536, 5.753], [3.695, 1.178, 0.594], [9.267, 7.072, 3.828], [3.708, 2.047, 7.287], [8.832, 9.935, 8.594], [2.498, 8.502, 0.805], [3.435, 0.102, 5.758], [7.464, 3.285, 4.158], [5.658, 2.542, 1.587], [9.729, 5.834, 0.862], [0.115, 2.788, 7.884], [6.675, 9.252, 6.873], [7.888, 3.549, 0.62], [5.87, 0.67, 3.926], [8.868, 0.538, 0.269], [5.449, 6.922, 7.067], [9.951, 1.541, 4.059], [6.999, 4.386, 7.1], [6.237, 0.645, 9.031], [0.064, 2.297, 0.113], [8.741, 0.787, 6.316], [7.943, 8.381, 1.068], [0.709, 10.18, 9.911], [0.521, 5.576, 4.89], [4.549, 8.477, 4.994], [6.529, 5.816, 9.545], [9.055, 4.621, 9.235], [0.995, 4.822, 9.827], [7.941, 7.254, 6.222], [3.799, 2.113, 3.401], [6.228, 8.603, 9.507], [2.183, 3.323, 1.16], [1.762, 6.016, 1.591], [2.174, 1.828, 9.179], [10.432, 8.402, 6.05], [5.524, 4.449, 3.084], [1.46, 5.969, 7.692], [0.778, 0.392, 7.245], [4.229, 4.884, 7.93], [6.087, 0.01, 1.077], [3.304, 6.032, 5.695], [2.18, 4.236, 3.634], [5.085, 7.466, 1.345], [3.754, 9.999, 9.015], [4.146, 4.978, 0.515]], "Ti": [[7.04, 3.607, 2.436], [1.717, 2.003, 7.234], [9.692, 6.837, 5.65], [2.865, 9.042, 5.443], [6.205, 7.966, 5.365], [8.14, 5.402, 0.148], [6.207, 8.754, 0.666], [2.273, 6.035, 4.228], [8.629, 8.443, 2.954], [0.667, 4.694, 1.01], [3.304, 6.787, 0.846], [1.886, 1.706, 0.443], [10.5, 5.997, 8.885], [7.314, 0.276, 7.539], [5.456, 5.044, 6.271], [5.086, 4.686, 9.525], [3.093, 6.467, 7.531], [5.773, 6.329, 2.904]]}}, "run_times": ["melt and quench on the learned potential PET-MAD-S 1.6 (with VASP's single points, to correct its pressure), 6 runs (100 to 101 atoms): 6,224 to 7,401 s each on 4 vCPUs (AMD EPYC).", "r²SCAN+rVV10 relaxation in VASP, 6 runs (100 to 101 atoms): 482 to 2,370 s each on 16 vCPUs (AMD EPYC, Intel Xeon).", "r²SCAN response to a field in VASP, 4 runs (100 to 101 atoms): 1,368 to 3,143 s each on 16 vCPUs (AMD EPYC, Intel Xeon).", "r²SCAN+rVV10 force constants in VASP, 4 runs (100 to 101 atoms): 667 to 1,943 s each on 16 vCPUs (AMD EPYC, Intel Xeon).", "r²SCAN+rVV10 elastic constants in VASP, 6 runs (100 to 101 atoms): 1,203 to 2,489 s each on 16 vCPUs (AMD EPYC, Intel Xeon).", "HSE06 levels in VASP, 4 runs (100 to 101 atoms): 212 to 459 s each on 16 vCPUs (AMD EPYC, Intel Xeon).", "r²SCAN optical spectrum in VASP, 4 runs (100 to 101 atoms): 584 to 1,548 s each on 16 vCPUs (AMD EPYC, Intel Xeon)."]}